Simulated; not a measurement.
{"formula": "Ir3Ge4", "space_group": "Pnma", "property": "electric field gradients and quadrupole couplings", "method": {"name": "r²SCAN", "program": "dft", "known_error": "These runs use's own PAW data, which differ from the ground state's."}, "notes": ["The gradients are for atoms at rest. Vzz is the tensor's principal value of largest size. A coupling is the size of eQVzz/h, for the isotope's tabulated quadrupole moment Q (Stone, IAEA, INDC(NDS)-0833, 2021). A site's number counts its element's sites in the structure's order.", "Spin–orbit coupling is left out, which can move the gradients at and beside Ir. In our tests it moved some heavy elements' by next to nothing, and Bi's in Bi₂Se₃ by over half."], "caution": "Some of these results are doubtful; see the notes after them.", "structure": {"cell": {"a": 19.535, "b": 3.83, "c": 5.97}, "sites": [["Ir", "4c", 0.0316, 0.25, 0.1904], ["Ir", "4c", 0.1762, 0.25, 0.9982], ["Ir", "4c", 0.3259, 0.25, 0.1103], ["Ge", "4c", 0.1441, 0.25, 0.3875], ["Ge", "4c", 0.2662, 0.25, 0.7086], ["Ge", "4c", 0.4096, 0.25, 0.4278], ["Ge", "4c", 0.4509, 0.25, 0.9684]], "relaxed_in": "r²SCAN", "starting_structure": "a guess, made by putting other elements into another crystal's structure, and relaxing or resizing it with learned potentials"}, "values": {"sites": {"Ir1": {"Vzz_1e21_V_per_m2": -15.2, "asymmetry": 0.16, "Vzz_axis": "along a", "isotope": "191Ir", "quadrupole_coupling_size_MHz": 301, "highest_NQR_line_MHz": 151}, "Ir2": {"Vzz_1e21_V_per_m2": -9.29, "asymmetry": 0.75, "Vzz_axis": "towards a neighbouring Ge", "isotope": "191Ir", "quadrupole_coupling_size_MHz": 183, "highest_NQR_line_MHz": 100.0}, "Ir3": {"Vzz_1e21_V_per_m2": -12.4, "asymmetry": 0.39, "Vzz_axis": "along c", "isotope": "191Ir", "quadrupole_coupling_size_MHz": 244, "highest_NQR_line_MHz": 125}, "Ge1": {"Vzz_1e21_V_per_m2": 13.7, "asymmetry": 0.81, "isotope": "73Ge", "quadrupole_coupling_size_MHz": 64.7, "highest_NQR_line_MHz": 10.2}, "Ge2": {"Vzz_1e21_V_per_m2": 11.0, "asymmetry": 0.75, "isotope": "73Ge", "quadrupole_coupling_size_MHz": 52.3, "highest_NQR_line_MHz": 8.31}, "Ge3": {"Vzz_1e21_V_per_m2": -12.0, "asymmetry": 0.88, "isotope": "73Ge", "quadrupole_coupling_size_MHz": 56.8, "highest_NQR_line_MHz": 8.84}, "Ge4": {"Vzz_1e21_V_per_m2": -4.23, "asymmetry": 0.2, "isotope": "73Ge", "quadrupole_coupling_size_MHz": 20.0, "highest_NQR_line_MHz": 3.33}}}, "ground_state": {"method": "r²SCAN", "program": "dft", "energy_above_hull_meV_per_atom": 54, "magnetic_order": "none"}, "notes_on_the_results": {"notes": ["By Löwdin's projections in the DFT code, Ir1's d orbitals hold 8.09 electrons, and dxy + dx²−y² − (dxz + dyz)/2 − dz² is +0.02, with z along the axis of Vzz; Ir2's d orbitals hold 8.11 electrons, and dxy + dx²−y² − (dxz + dyz)/2 − dz² is +0.05, with z along the axis of Vzz; Ir3's d orbitals hold 8.10 electrons, and dxy + dx²−y² − (dxz + dyz)/2 − dz² is −0.07, with z along the axis of Vzz. These counts move charge from anions to cations, so they compare only between sites with like neighbours, and to about 0.03 electron. A positive imbalance makes Vzz more positive, but uneven p orbitals, which aren't counted, often outweigh it.", "The gradient at Ir1, Ir2 and Ir3 is less sure than the known error says.", "At Ge1, Ge2, Ge3 and Ge4, a coarser mesh of k-points may change the gradient by up to a quarter, or by 0.04 × 10²¹ V/m² where it is small.", "Where the asymmetry is near 1, Vzz's sign and axis say little."]}, "run_times": {"this_property": ["r²SCAN single point with electric field gradients (28 atoms, 252 k-points): 3.9 min on 4 vCPUs (Intel Xeon).", "r²SCAN single point with electric field gradients on a coarser k-mesh as a check (28 atoms, 140 k-points): 2.2 min on 4 vCPUs (Intel Xeon).", "r²SCAN single point (28 atoms, 200 k-points): 84 s on 16 vCPUs (Intel Xeon).", "Together these used 47 vCPU-minutes."]}}